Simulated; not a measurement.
{"formula": "Ge4SeS3", "space_group": "P-1", "property": "a dopant's or impurity's charge states, levels and formation energy", "of": {"defect": "interstitial Si"}, "series": ["Guests between the atoms in Ge4SeS3 (P-1)", "Si between the atoms in different crystals"], "results": {"r²SCAN+rVV10": {"method": {"name": "r²SCAN+rVV10 supercell at one k-point, searched from several starting structures in PBEsol, corrected for its size, and set against HSE06's band edges, with the energies of the states that are stable or nearly so from a larger supercell of 144 atoms at four k-points", "program": "VASP 6.6.1 for the supercells and the alignment of the band edges, and our DFT code for the host's permittivities, gap in HSE06 and competing phases, with our own scripts for the search, the relaxations and the size correction", "known_error": "As it's run here, against 10 measured levels of interstitials (all in Si or Ge), this method was 0.08 eV off on average, or 7% of the gap (18% at worst), where guessing mid-gap is 27% off. Any that it didn't find in the gap (2) count as at its edge. That passed our mark. The tests of the method as it's run here weren't blind: the calculation, and our rules for which values count, were refined after results on those cases had been seen, though nothing was fitted to them. Formation energies were checked only for 8 interstitial 3d metals in Si, and were 0.43 eV (16%) from measured ones on average, and mostly too low.", "formation_energies": "They are VASP's, all raised by 0.03 eV, which is our DFT code's difference from it on single points at a charge of −2, each with its own elements. That is because VASP's PAW files here are lighter."}, "values": {"host_band_gap_in_HSE06_eV": 1.62, "stable_charges": [4, 2, -2], "further_charges_may_be_stable": true, "transition_levels": [{"charges": "+4/+2", "above_valence_band_eV": 0.13, "below_conduction_band_eV": 1.49}, {"charges": "+2/-2", "above_valence_band_eV": 0.77, "below_conduction_band_eV": 0.85}], "formation_energy_with_fermi_level_at_valence_band_top_eV": {"+4": 1.39, "+3": 1.55, "+2": 1.65, "+1": 2.53, "0": 3.25, "-1": 3.99, "-2": 4.73}, "formation_energy_with_fermi_level_in_mid_gap_eV": 3.11, "growth_for_these_energies": {"favours_the_defect": "most", "chemical_potentials_from_elements_at_0_K_eV": {"Si": -1.06}, "in_equilibrium_with": ["the phases into which the crystal would decompose, in its place", "elemental Ge", "solid GeS₂ from the Materials Project", "solid GeSiS₄ from Alexandria"]}}, "bader_charges": {"method": "Bader's partition of r²SCAN+rVV10's density in our DFT code, on VASP's structures and spins, in units of e. They are usually much smaller than formal charges.", "by_the_cell's_charge": {"+4": {"guest": 2.54, "nearest_neighbours": [{"element": "Se", "count": 1, "mean_charge": -0.88, "in_the_perfect_crystal": -0.68}, {"element": "S", "count": 3, "mean_charge": -1.08, "in_the_perfect_crystal": -0.86}]}, "+2": {"guest": 1.9, "nearest_neighbours": [{"element": "Ge", "count": 1, "mean_charge": 0.36, "in_the_perfect_crystal": 0.8}, {"element": "Se", "count": 1, "mean_charge": -0.89, "in_the_perfect_crystal": -0.68}, {"element": "S", "count": 2, "mean_charge": -1.11, "in_the_perfect_crystal": -0.86}]}, "−2": {"guest": 0.65, "nearest_neighbours": [{"element": "Ge", "count": 3, "mean_charge": 0.44, "in_the_perfect_crystal": 0.82}, {"element": "S", "count": 1, "mean_charge": -1.21, "in_the_perfect_crystal": -0.86}]}}}, "second_code": {"method": "Our DFT code repeated the stable states in r²SCAN+rVV10 as single points on VASP's structures and spins, with its own PAW files and its own energies of the elements. It then searched each for a lower electronic state, with the spin free and the atoms held. The structures, the band edges, any change in a larger supercell and any hydrogen-like estimate are taken from the first calculation, so those aren't checked.", "levels_above_valence_band": {"(+4/+2)": {"VASP_eV": 0.13, "dft_eV": 0.12, "difference_as_percent_of_the_gap": -0.7}, "(+2/−2)": {"VASP_eV": 0.77, "dft_eV": 0.78, "difference_as_percent_of_the_gap": 0.4}}, "formation_energy_from_the_elements_in_mid_gap": {"VASP_eV": 2.02, "dft_eV": 2.05, "difference_as_percent": 1.5}, "search_by_charge": {"+4": "It found no state more than 0.05 eV lower.", "+2": "It found no state more than 0.05 eV lower.", "−2": "It found no state more than 0.05 eV lower."}}}, "HSE06": {"method": {"name": "HSE06 supercell at one k-point, with the atoms relaxed from where r²SCAN+rVV10 left them after a search in PBEsol, and corrected for its size, with r²SCAN+rVV10's changes of energy in a larger supercell of 144 atoms at four k-points", "program": "Our DFT code, after the semilocal runs in VASP 6.6.1, with our own scripts for the search, the relaxations and the size correction", "known_error": "As it's run here, against 9 measured levels of interstitials (all in Si or Ge), this method was 0.13 eV off on average, or 12% of the gap (28% at worst), where guessing mid-gap is 26% off. Any that it didn't find in the gap (2) count as at its edge. That missed our pass mark, since it lacked over a fifth of the levels. It gave no value for 1 more. The tests of the method as it's run here weren't blind: the calculation, and our rules for which values count, were refined after results on those cases had been seen, though nothing was fitted to them."}, "values": {"host_band_gap_eV": 1.64, "stable_charges": [4, 2, -2], "further_charges_may_be_stable": true, "transition_levels": [{"charges": "+4/+2", "below_conduction_band_eV": 1.46}, {"charges": "+2/-2", "above_valence_band_eV": 0.84, "below_conduction_band_eV": 0.8}]}}, "DD-RSH-CAM": {"method": {"name": "DD-RSH-CAM supercell at one k-point, with the atoms relaxed from where r²SCAN+rVV10 left them after a search in PBEsol, and corrected for its size, with r²SCAN+rVV10's changes of energy in a larger supercell of 144 atoms at four k-points", "program": "Our DFT code, after the semilocal runs in VASP 6.6.1, with our own scripts for the search, the relaxations and the size correction", "known_error": "As it's run here, against 9 measured levels of interstitials (all in Si or Ge), this method was 0.23 eV off on average, or 20% of the gap (54% at worst), and mostly too high, where guessing mid-gap is 26% off. Any that it didn't find in the gap (2) count as at its edge. That missed our pass mark, since it lacked over a fifth of the levels. It gave no value for 1 more. The tests of the method as it's run here weren't blind: the calculation, and our rules for which values count, were refined after results on those cases had been seen, though nothing was fitted to them."}, "values": {"host_band_gap_eV": 1.57, "stable_charges": [4, 2, 0, -2], "further_charges_may_be_stable": true, "transition_levels": [{"charges": "+4/+2", "above_valence_band_eV": 0.2, "below_conduction_band_eV": 1.37}, {"charges": "+2/0", "above_valence_band_eV": 0.82, "below_conduction_band_eV": 0.75}, {"charges": "0/-2", "above_valence_band_eV": 0.83, "below_conduction_band_eV": 0.75}]}}}, "formation_energy_from_the_elements_in_mid_gap": {"about": "The guest comes from its element at 0 K, and any atom that it replaces returns to its own, so no compound limits their chemical potentials. The Fermi level is in the middle of HSE06's gap, and each method has its own lowest charge there. The elements have r²SCAN's structures and magnetic orders in each method, but for weak moments and moves worth under 0.05 eV, and any change that r²SCAN found in a larger supercell is added in each. Unless it's noted otherwise, the r²SCAN and rev-vdW-DF2 values are VASP's, shifted by our DFT code's difference from it on single points in r²SCAN. The HSE06 value comes from the same code and supercells as its levels, with no dispersion forces. The rev-vdW-DF2 value comes from single points in VASP on r²SCAN's structures and spins, at each charge within 0.5 eV of the lowest in r²SCAN. HSE06's and rev-vdW-DF2's formation energies haven't been checked against measurements. The charge in mid-gap is −2 in r²SCAN+rVV10, +2 in HSE06, 0 in rev-vdW-DF2.", "r²SCAN+rVV10": {"program": "VASP, shifted towards our DFT code", "charge": -2, "energy_eV": 2.05}, "HSE06": {"program": "our DFT code", "charge": 2, "energy_eV": 2.13, "by_charge_with_fermi_level_at_valence_band_top_eV": {"+4": 0.14, "+2": 0.5, "−2": 3.84}}, "rev-vdW-DF2": {"program": "VASP, shifted towards our DFT code", "charge": 0, "energy_eV": 1.88}, "agreement": {"on_the_sign": "they agree", "spread_eV": 0.25, "spread_as_percent_of_the_mean_size": 12}}, "explaining_quantities": {"about": "These are for the first supercell, and the charges that came out stable, except those whose energy is only an estimate. Each functional relaxes from the last one's structure, and stops once it's predicted to gain under 8 meV more (16 in r²SCAN, after its first step), so distances may be a few hundredths of an Å off its own minimum, or still the last one's. One k-point can split bonds that should be equal, by as much as 6% for a soft centre in a narrow gap, and so a splitting of that size doesn't show a real distortion. A guest's move off its site may be false too. Orbitals are Kohn–Sham ones at the supercell's one k-point, which misses the band edges, and count from that functional's own valence-band top with no correction for the cell's charge, so they aren't transition levels. The nearest atoms needn't all be bonded.", "host_band_edges_on_r²SCAN+rVV10's_structure_with_the_mean_potentials_aligned": {"r²SCAN+rVV10": {"valence_band_top_eV": 0.0, "conduction_band_bottom_eV": 1.24}, "HSE06": {"valence_band_top_eV": -0.19, "conduction_band_bottom_eV": 1.43}}, "host_static_permittivity_in_r²SCAN_principal_values": [16.8, 17.2, 20.9], "r²SCAN+rVV10": {"moments_and_shares": "within VASP's atomic spheres", "by_charge": {"+4": {"nearest_atoms_Å": {"S": [2.14, 2.14, 2.16], "Se": [2.29]}, "largest_move_of_a_host_atom_Å": 1.19, "the_cell's_moment_μB": 0, "highest_filled_orbital": {"eV": -0.2, "percent_on_the_guest": 0}, "lowest_empty_orbital": {"eV": 1.21, "percent_on_the_guest": 2}}, "+2": {"nearest_atoms_Å": {"S": [2.14, 2.15], "Se": [2.3], "Ge": [2.4]}, "largest_move_of_a_host_atom_Å": 1.83, "the_cell's_moment_μB": 0, "highest_filled_orbital": {"eV": -0.03, "percent_on_the_guest": 4}, "lowest_empty_orbital": {"eV": 1.19, "percent_on_the_guest": 1}}, "-2": {"nearest_atoms_Å": {"S": [2.1], "Ge": [2.39, 2.4, 2.43]}, "largest_move_of_a_host_atom_Å": 1.46, "the_cell's_moment_μB": 0, "highest_filled_orbital": {"eV": 0.4, "percent_on_the_guest": 7}, "lowest_empty_orbital": {"eV": 1.38, "percent_on_the_guest": 0}}}}, "HSE06": {"moments_and_shares": "Hirshfeld's and Voronoi's, in our DFT code", "by_charge": {"+4": {"nearest_atoms_Å": {"S": [2.14, 2.14, 2.15], "Se": [2.29]}, "largest_move_of_a_host_atom_Å": 1.18, "the_cell's_moment_μB": 0, "highest_filled_orbital": {"percent_on_the_guest": 0}, "lowest_empty_orbital": {"eV": 1.61, "percent_on_the_guest": 2}}, "+2": {"nearest_atoms_Å": {"S": [2.13, 2.15], "Se": [2.3], "Ge": [2.4]}, "largest_move_of_a_host_atom_Å": 1.84, "the_cell's_moment_μB": 0, "highest_filled_orbital": {"eV": -0.05, "percent_on_the_guest": 4}, "lowest_empty_orbital": {"eV": 1.61, "percent_on_the_guest": 2}}, "-2": {"nearest_atoms_Å": {"S": [2.1], "Ge": [2.42, 2.42, 2.42]}, "largest_move_of_a_host_atom_Å": 1.46, "the_cell's_moment_μB": 0, "highest_filled_orbital": {"eV": 0.44, "percent_on_the_guest": 10}, "lowest_empty_orbital": {"eV": 1.79, "percent_on_the_guest": 0}}}}, "DD-RSH-CAM": {"moments_and_shares": "Hirshfeld's and Voronoi's, in our DFT code", "by_charge": {"+4": {"nearest_atoms_Å": {"S": [2.14, 2.14, 2.15], "Se": [2.29]}, "largest_move_of_a_host_atom_Å": 1.19, "the_cell's_moment_μB": 0, "highest_filled_orbital": {"percent_on_the_guest": 0}, "lowest_empty_orbital": {"eV": 1.58, "percent_on_the_guest": 2}}, "+2": {"nearest_atoms_Å": {"S": [2.13, 2.15], "Se": [2.3], "Ge": [2.41]}, "largest_move_of_a_host_atom_Å": 1.83, "the_cell's_moment_μB": 0, "highest_filled_orbital": {"eV": -0.04, "percent_on_the_guest": 4}, "lowest_empty_orbital": {"eV": 1.58, "percent_on_the_guest": 2}}, "0": {"nearest_atoms_Å": {"S": [2.14, 2.23], "Ge": [2.43, 2.49]}, "largest_move_of_a_host_atom_Å": 1.39, "the_cell's_moment_μB": 0, "highest_filled_orbital": {"eV": 0.19, "percent_on_the_guest": 9}, "lowest_empty_orbital": {"eV": 1.65, "percent_on_the_guest": 1}}, "-2": {"nearest_atoms_Å": {"S": [2.11], "Ge": [2.43, 2.43, 2.44]}, "largest_move_of_a_host_atom_Å": 1.45, "the_cell's_moment_μB": 0, "highest_filled_orbital": {"eV": 0.43, "percent_on_the_guest": 10}, "lowest_empty_orbital": {"eV": 1.74, "percent_on_the_guest": 0}}}}}, "structure": {"host": {"relaxed_in": "r²SCAN+rVV10", "relaxed_by": "our DFT code", "cell": {"a": 5.773, "b": 5.773, "c": 11.269, "alpha": 101.96, "beta": 101.63, "gamma": 101.46}, "sites": [["Ge", "2i", 0.1141, 0.2519, 0.1172], ["Ge", "2i", 0.2436, 0.6238, 0.6297], ["Ge", "2i", 0.2426, 0.8629, 0.371], ["Ge", "2i", 0.3783, 0.2491, 0.8775], ["Se", "2i", 0.299, 0.2985, 0.3499], ["S", "2i", 0.1939, 0.2135, 0.657], ["S", "2i", 0.2077, 0.6946, 0.1495], ["S", "2i", 0.2966, 0.8087, 0.8512]], "starting_structure": "an ordered model of a disordered alloy, made by putting other elements into a structure from the Materials Project or the Crystallography Open Database and relaxing it with the learned potential PET-OMat"}, "defect_in_r²SCAN+rVV10": {"supercell_vectors_Å": [[2.353, -11.303, 0.0], [-11.546, -0.059, -0.001], [-3.515, 2.827, -10.665]], "the_16_nearest_atoms_from_the_guest_by_charge_Å": {"+4": [["S", -1.09, -1.33, -1.27], ["S", 1.07, 1.32, -1.31], ["S", -1.45, 1.21, 1.04], ["Se", 1.46, -1.2, 1.29], ["Ge", 1.05, -0.89, -2.59], ["Ge", -2.06, -1.0, 2.23], ["Ge", 0.44, 2.22, 2.34], ["Ge", -2.54, 2.05, -2.0], ["Ge", 0.46, -0.43, 3.93], ["Ge", 3.6, 1.8, -1.31], ["Ge", -1.04, -3.96, -1.32], ["S", 4.02, 1.44, 1.03], ["S", -0.58, -4.27, 1.03], ["S", -0.14, 0.11, -4.43], ["Ge", 4.16, -0.94, 1.23], ["Ge", 1.77, -3.9, 1.23]], "+2": [["S", -2.05, -0.59, -0.03], ["S", 0.93, -0.63, -1.83], ["Se", 0.26, 2.29, 0.15], ["Ge", 0.57, -0.28, 2.32], ["Ge", -1.74, -3.06, 0.43], ["Ge", -2.64, -0.15, -2.43], ["Ge", -0.3, 2.73, -2.42], ["Se", 1.53, -3.38, 0.3], ["S", -0.94, 0.93, 3.61], ["Ge", 2.88, 2.58, 0.45], ["S", 3.85, -0.65, 0.24], ["Ge", 1.02, -3.13, -2.2], ["Ge", -2.98, 2.63, 0.47], ["Ge", 3.41, -0.24, -2.1], ["S", -2.67, 2.27, -1.96], ["S", -1.35, -3.5, -1.91]], "-2": [["S", -1.26, 1.09, 1.28], ["Ge", 2.21, 0.6, 0.67], ["Ge", -0.12, -2.3, 0.69], ["Ge", -0.88, 0.66, -2.17], ["S", 2.6, 0.25, -1.71], ["S", 0.23, -2.63, -1.7], ["S", -3.22, 0.25, -1.56], ["S", -1.01, 3.04, -1.62], ["Se", 1.86, 3.12, 0.54], ["Se", -2.68, -2.55, 0.56], ["Ge", -1.37, 3.5, 0.76], ["Ge", -3.71, 0.59, 0.82], ["Ge", 2.6, -2.16, -2.01], ["Se", 3.06, -2.49, 0.49], ["Ge", 1.67, -1.46, 3.39], ["Ge", 1.34, 3.5, -1.93]]}}}, "notes": {"on all the methods": ["Charges from +4 to −2 were calculated, in a supercell of 64 atoms whose images lie 11.5 Å apart. There, at one mean-value k-point, away from Γ, VASP relaxed 303 defect structures with PBEsol, and then, with r²SCAN+rVV10, the best at each charge that the defect held. A relaxation stops, often at its first step in the second functional, once it is predicted to gain under 4 meV more in the first or 8 meV in the second (16 after its first step), and that gain is counted. One that runs out of steps may have up to 50 meV left. The size correction (after Kumagai and Oba) uses a static permittivity of 17 to 21 by axis. Of the structures in PBEsol, 168 began from random places, at charges of +4, +3, +2, +1, 0, −1 and −2, and 18 of these came to no usable end. An earlier best structure at each such charge was also relaxed further in PBEsol, towards a tolerance of 0.2 meV. Where PBEsol left other forms near the best there, the lowest few were relaxed in r²SCAN+rVV10 too. Last, ten in PBEsol began from the best structure of a nearby charge. That stage found no clearly lower state that is counted. Since the first supercell's size can decide between close structures, two more of them, at a charge of +4, were relaxed in r²SCAN+rVV10 in a larger one too. No clearly lower state came of that.", "That near the valence-band top, and at so high a charge, (+4/+2) may not lie in the gap at all, given the error of the correction for the cell's size.", "Only its likeliest places and some random ones were calculated, so a lower one may have been missed.", "A guest that takes a host atom's site, and leaves that atom between the others, can count as this defect too, but the search often misses such forms. The values aren't compared with those of the two as separate defects, which may cost less.", "Only the nearest neighbours are listed, so longer bonds may be left out.", "Every value leaves out spin–orbit coupling, which in r²SCAN+rVV10 hardly changes the host's gap.", "The host was relaxed with its symmetry kept. On a coarser k-mesh that both codes took, VASP's gap with the supercell's PAW files differs from our DFT code's in HSE06 by +0.005 eV (+0.3%), and in DD-RSH-CAM by +0.045 eV (+2.9%). The conduction-band bottom is set by our DFT code's gap, so depths below it from VASP's cells would change by as much against VASP's own.", "DD-RSH-CAM's share of exact exchange comes from the electronic permittivity in r²SCAN, and wasn't made self-consistent. Fitted to the screening in the random-phase approximation on r²SCAN's bands, its inverse range is 1.26 Å⁻¹.", "The search can still miss a lower structure. In 91 settled defects of a random sample, twelve further random starting structures at each charge that they held lowered the least energy at some Fermi level by over 0.1 eV in 11, in r²SCAN's first supercell. The median of those falls was 0.4 eV (17% of the gap), and the largest 1.9 eV. Counting unstable charges too, 27 of 424 states fell by over 0.1 eV. This record's search had one more round than was tested there, and how often that still misses a structure wasn't measured.", "To scale any error here, 0.1 eV is 6.2% of this crystal's gap in HSE06. The tests and other runs of ours that the methods' notes cite mostly used earlier builds of the programs."], "on r²SCAN+rVV10": ["Aligned by the mean electrostatic potential, HSE06's valence-band top lies 0.19 eV below r²SCAN+rVV10's, and its conduction-band bottom 0.19 eV above r²SCAN+rVV10's, whose gap is 1.24 eV with the supercell's settings. Unless it is said below, a deep level stays put while those edges move, so its depth changes by that edge's shift.", "With r²SCAN+rVV10, VASP also relaxed the states that are stable or nearly so in a larger supercell, of 144 atoms whose images lie 15.3 Å apart, and corrected them likewise. That changed their energies by +0.11 eV at +4, 0.00 eV at +3, +0.04 eV at +2, +0.09 eV at +1, +0.14 eV at 0, −0.08 eV at −1 and −0.22 eV at −2. In that cell they and the perfect crystal were last relaxed with four k-points in place of one, which by itself changed their energies by up to 0.07 eV. The results include those changes, while the structures and the relaxation that follows a capture are the first cell's. Any other charge takes the change of the nearest one that was repeated. Counting from the valence-band top, the first cell alone gave (+4/+2) at 0.16 eV; (+2/0) at 0.75 eV; (0/−2) at 0.92 eV.", "The level (+4/+2) takes more than one electron at once, but there the charge +3 lies 0.03 eV higher, so near that a negative U isn't shown. The level (+2/−2) takes more than one electron at once (negative U), and there the charge +1 lies 0.11 eV higher, 0 lies 0.06 eV higher and −1 lies 0.03 eV higher.", "At a charge of +2, it has 2 S at 2.14 Å, 1 Se at 2.30 Å and 1 Ge at 2.40 Å, and one Ge atom has moved 1.8 Å away from it. At a charge of +4, it has 3 S at 2.15 Å and 1 Se at 2.29 Å, and 3 Ge atoms have moved 1.1 to 1.2 Å away from it. At a charge of −2, it has 1 S at 2.10 Å and 3 Ge at 2.39 to 2.43 Å, and one S atom has moved 1.5 Å away from it.", "At a charge of 0 it or the atoms near it can rearrange, but the best such structure that was found misses being stable by 0.06 eV where it comes nearest: it has 2 S at 2.14 to 2.24 Å and 2 Ge at 2.39 to 2.47 Å, and one Ge atom has moved 1.4 Å away from it.", "These energies put the crystal 27 meV per atom above its competing phases of other formulas, which is within the functional's error, so it is taken as level with them, which narrows the chemical potentials' range or fixes them. From its element at 0 K, whatever else that would form, it costs 1.06 eV less.", "At a charge of +1 the defect can capture a hole from the valence-band top, which frees 0.87 eV. The atoms then move, by 6.3 amu^½ Å in mass-weighted distance, and give 0.42 eV to phonons, so the emission peaks at 0.46 eV. Of that relaxation, 0.06 eV is the correction for the cell's size, mostly for the ions' polarisation beyond it. The motion and its forces are only those within the cell. By the forces that set off that motion, the phonons' mean energy is 21 meV, and so the Huang–Rhys factor is 20. That makes the band 0.22 eV wide at half its height in the cold, and 0.35 eV at 300 K. The two states' parabolas cross 0.13 eV up, which is the classical barrier to capture without light. Any error in HSE06's gap passes into these energies. This capture is at the level (+2/+1), 0.87 eV above the valence-band top and 0.74 eV below the conduction-band bottom. That isn't among the levels above, since the state at a charge of +1 misses being stable by 0.11 eV where it comes nearest. In that state, with one unpaired electron and 58% of the atoms' spin on three Ge and one S, it has 2 S at 2.15 Å, 1 Se at 2.30 Å and 1 Ge at 2.37 Å, and one Ge atom has moved 1.9 Å away from it. Stiff modes rule the phonons' mean energy, so the Huang–Rhys factor is a lower bound. In our tests of an earlier version of this method in GaN, emission peaks were 0.15 to 0.9 eV too low, or 4 to 26% of its gap.", "The level (+4/+2) lies inside r²SCAN's own valence band, and would leave the gap if it moved with that edge to HSE06's.", "The chemical potentials rest on energies at 0 K in r²SCAN+rVV10, by our DFT code, of the elements, the host and any competing phases, each relaxed within its symmetry and searched for lower magnetic states in small cells. Those phases were picked from lists of known and predicted crystals by earlier calculations and learned potentials' estimates, so one may have been missed. Unmeasured cells that seem to be only the host with a little of the guest weren't counted.", "The potentials depend on a compound of which our lists have no measured structure. If it isn't really so stable, the defect would usually cost less."], "on HSE06": ["Our DFT code then relaxed the perfect cell and seven of the defect's structures in HSE06, on the same lattice but without dispersion forces. The perfect cell's atoms moved by up to 0.02 Å, which gained 0.02 eV, and the defect's structures were given the same moves beforehand. The valence-band top and the gap of 1.64 eV are HSE06's by our DFT code for the crystal's own cell, whose atoms were relaxed likewise, but on a k-mesh and with its symmetry kept. That widened the gap by 0.02 eV.", "At each structure's end our DFT code searched for a lower electronic state, with the net spin free. The atoms were held in that search, so it can miss a state that is lower only once they have moved. For the states that count it found none more than 0.03 eV lower.", "With r²SCAN+rVV10, VASP also relaxed the states that are stable or nearly so in a larger supercell, of 144 atoms whose images lie 15.3 Å apart, and corrected them likewise. That changed their energies by +0.11 eV at +4, 0.00 eV at +3, +0.04 eV at +2, +0.09 eV at +1, +0.14 eV at 0, −0.08 eV at −1 and −0.22 eV at −2. In that cell they and the perfect crystal were last relaxed with four k-points in place of one, which by itself changed their energies by up to 0.07 eV. HSE06 wasn't run in that cell, and its energies at those charges are given the same changes. Any other charge takes the change of the nearest one that was repeated.", "As the Fermi level rises through the gap, the defect's charge goes from +4 to +2, then −2. (+4/+2) lies 0.18 eV above the valence-band top and 1.46 eV below the conduction-band bottom. It takes more than one electron at once, but there the charge +3 lies 0.08 eV higher, so near that a negative U isn't shown. (+2/−2) lies 0.84 eV above the valence-band top and 0.80 eV below the conduction-band bottom. It takes more than one electron at once (negative U), and there the charge +1 lies 0.12 eV higher, 0 lies 0.01 eV higher and −1 lies 0.11 eV higher.", "Counting from the valence-band top, the study from r²SCAN+rVV10's energies, in HSE06's gap of 1.62 eV on r²SCAN's structure, has (+4/+2) at 0.13 eV; (+2/−2) at 0.77 eV.", "At a charge of +2, it has 2 S at 2.14 Å, 1 Se at 2.30 Å and 1 Ge at 2.40 Å, and one Ge atom has moved 1.8 Å away from it. At a charge of +4, it has 3 S at 2.14 Å and 1 Se at 2.29 Å, and 3 Ge atoms have moved 1.1 to 1.2 Å away from it. At a charge of −2, it has 1 S at 2.10 Å and 3 Ge at 2.42 Å, and one S atom has moved 1.5 Å away from it.", "At a charge of 0 it can rearrange, but the best such structure that was found misses being stable by 0.01 eV where it comes nearest: it has 2 S at 2.14 to 2.23 Å and 2 Ge at 2.42 to 2.48 Å, and one Ge atom has moved 1.4 Å away from it.", "The defect's own relaxation in HSE06 gained 0.02 eV at +4, 0.03 eV at +3, 0.03 eV at +2, 0.04 eV at +1, 0.03 eV at 0, 0.02 eV at −1 and 0.03 eV at −2.", "The following capture's numbers are only for information, and aren't settled, since one of its two states isn't counted as stable. At a charge of −1 the defect can capture an electron from the conduction-band bottom, which frees 0.91 eV. The atoms then move, by 2.1 amu^½ Å in mass-weighted distance, and give 0.18 eV to phonons, so the emission peaks at 0.73 eV. Of that relaxation, 0.07 eV is the correction for the cell's size, mostly for the ions' polarisation beyond it. The motion and its forces are only those within the cell. By the forces that set off that motion, the phonons' mean energy is 26 meV, and so the Huang–Rhys factor is 6.7. That makes the band 0.16 eV wide at half its height in the cold, and 0.23 eV at 300 K. The two states' parabolas cross 0.76 eV up, which is the classical barrier to capture without light. Any error in HSE06's gap passes into these energies. This capture is at the level (−1/−2), 0.73 eV above the valence-band top and 0.91 eV below the conduction-band bottom. That isn't among the levels above, since the state at a charge of −1 misses being stable by 0.11 eV where it comes nearest. In that state, with one unpaired electron and 47% of the atoms' spin on two Ge, one Si and one S, it has 1 S at 2.09 Å and 3 Ge at 2.42 to 2.47 Å, and one S atom has moved 1.4 Å away from it."], "on DD-RSH-CAM": ["Our DFT code then relaxed the perfect cell and seven of the defect's structures in DD-RSH-CAM, on the same lattice but without dispersion forces. The perfect cell's atoms moved by up to 0.01 Å, which gained 0.01 eV, and the defect's structures were given the same moves beforehand. The valence-band top and the gap of 1.57 eV are DD-RSH-CAM's by our DFT code for the crystal's own cell, whose atoms were relaxed likewise, but on a k-mesh and with its symmetry kept. That widened the gap by 0.01 eV. DD-RSH-CAM's share of exact exchange falls from 100% at short range to 9% at long range, which is the inverse of the crystal's electronic permittivity, and is half way between at 0.4 Å.", "At each structure's end our DFT code searched for a lower electronic state, with the net spin free. The atoms were held in that search, so it can miss a state that is lower only once they have moved. For the states that count it found none more than 0.03 eV lower.", "With r²SCAN+rVV10, VASP also relaxed the states that are stable or nearly so in a larger supercell, of 144 atoms whose images lie 15.3 Å apart, and corrected them likewise. That changed their energies by +0.11 eV at +4, 0.00 eV at +3, +0.04 eV at +2, +0.09 eV at +1, +0.14 eV at 0, −0.08 eV at −1 and −0.22 eV at −2. In that cell they and the perfect crystal were last relaxed with four k-points in place of one, which by itself changed their energies by up to 0.07 eV. DD-RSH-CAM wasn't run in that cell, and its energies at those charges are given the same changes. Any other charge takes the change of the nearest one that was repeated.", "As the Fermi level rises through the gap, the defect's charge goes from +4 to +2, then 0, then −2. (+4/+2) lies 0.20 eV above the valence-band top and 1.37 eV below the conduction-band bottom. It takes more than one electron at once, but there the charge +3 lies 0.09 eV higher, so near that a negative U isn't shown. (+2/0) lies 0.82 eV above the valence-band top and 0.75 eV below the conduction-band bottom. It takes more than one electron at once (negative U), and there the charge +1 lies 0.11 eV higher. (0/−2) lies 0.83 eV above the valence-band top and 0.75 eV below the conduction-band bottom. It takes more than one electron at once, but there the charge −1 lies 0.08 eV higher, so near that a negative U isn't shown.", "Counting from the valence-band top, the study from r²SCAN+rVV10's energies, in HSE06's gap of 1.6 eV, has (+4/+2) at 0.13 eV; (+2/−2) at 0.77 eV. That puts (+4/+2) 1.49 eV and (+2/−2) 0.85 eV below HSE06's conduction-band bottom.", "At a charge of +2, it has 2 S at 2.14 Å, 1 Se at 2.30 Å and 1 Ge at 2.41 Å, and one Ge atom has moved 1.8 Å away from it. At a charge of +4, it has 3 S at 2.14 Å and 1 Se at 2.29 Å, and 3 Ge atoms have moved 1.1 to 1.2 Å away from it. At a charge of 0, it has 2 S at 2.14 to 2.23 Å and 2 Ge at 2.43 to 2.49 Å, and one Ge atom has moved 1.4 Å away from it. At a charge of −2, it has 1 S at 2.11 Å and 3 Ge at 2.43 Å, and one S atom has moved 1.5 Å away from it.", "The defect's own relaxation in DD-RSH-CAM gained 0.01 eV at +4, 0.03 eV at +3, 0.02 eV at +2, 0.03 eV at +1, 0.03 eV at 0, 0.02 eV at −1 and 0.03 eV at −2.", "The following capture's numbers are only for information, and aren't settled, since one of its two states isn't counted as stable. At a charge of −1 the defect can capture an electron from the conduction-band bottom, which frees 0.82 eV. The atoms then move, by 2.1 amu^½ Å in mass-weighted distance, and give 0.16 eV to phonons, so the emission peaks at 0.66 eV. Of that relaxation, 0.07 eV is the correction for the cell's size, mostly for the ions' polarisation beyond it. The motion and its forces are only those within the cell. By the forces that set off that motion, the phonons' mean energy is 25 meV, and so the Huang–Rhys factor is 6.5. That makes the band 0.15 eV wide at half its height in the cold, and 0.22 eV at 300 K. The two states' parabolas cross 0.66 eV up, which is the classical barrier to capture without light. Any error in DD-RSH-CAM's gap passes into these energies. This capture is at the level (−1/−2), 0.75 eV above the valence-band top and 0.82 eV below the conduction-band bottom. That isn't among the levels above, since the state at a charge of −1 misses being stable by 0.08 eV where it comes nearest. In that state, with one unpaired electron and 50% of the atoms' spin on two Ge, one Si and two S, it has 1 S at 2.09 Å and 3 Ge at 2.44 to 2.48 Å, and one S atom has moved 1.4 Å away from it."]}, "run_times": ["HSE06 single point, with a search for lower states, in our DFT code, 2 runs (64 to 65 atoms): 176 to 196 s each on 8 vCPUs (AMD EPYC, Intel Xeon).", "HSE06 relaxation, with a search for lower states, in our DFT code, 8 runs (64 to 65 atoms): 109 to 2,064 s each on 8 vCPUs (AMD EPYC, Intel Xeon).", "HSE06 band edges of the host in our DFT code, 2 runs (16 atoms): 18 to 26 s each on 16 vCPUs (AMD EPYC).", "HSE06 relaxation of the host's own cell in our DFT code (16 atoms): 64 s on 8 vCPUs (Intel Xeon).", "DD-RSH-CAM single point, with a search for lower states, in our DFT code, 2 runs (64 to 65 atoms): 337 to 346 s each on 8 vCPUs (AMD EPYC, Intel Xeon).", "DD-RSH-CAM relaxation, with a search for lower states, in our DFT code, 8 runs (64 to 65 atoms): 144 to 3,614 s each on 8 vCPUs (AMD EPYC, Intel Xeon).", "DD-RSH-CAM band edges of the host in our DFT code, 2 runs (16 atoms): 22 to 32 s each on 16 vCPUs (AMD EPYC).", "DD-RSH-CAM relaxation of the host's own cell in our DFT code (16 atoms): 215 s on 8 vCPUs (Intel Xeon).", "HSE06 single point of a reference in our DFT code (2 atoms): 7 s on 8 vCPUs (AMD EPYC).", "r²SCAN+rVV10 single point, with a search for lower states, in our DFT code, 4 runs (64 to 65 atoms): 52 to 154 s each on 8 vCPUs (AMD EPYC, Intel Xeon).", "r²SCAN+rVV10 single point of a reference in our DFT code (2 atoms): 3 s on 8 vCPUs (AMD EPYC)."]}